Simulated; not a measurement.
{"formula": "RbVO2(SeO4)·3H2O", "space_group": "P2_1", "property": "surface energy and band edges", "of": {"face": "(0 1 0)", "terminations": ["half a plane of H, with OH at 0.58 Å beneath it as cut", "half a plane of H, with H at 0.61 Å beneath it as cut"]}, "method": {"name": "r²SCAN on a slab", "program": "dft"}, "notes": ["The cut leaves half of one plane on each side, and a face that ends in a whole plane can have very different values.", "The cut breaks 7.2 Rb–O (2.97 to 3.13 Å) and 2.4 H–O (0.99 Å) bonds per nm², besides 4.8 H···O (1.77 to 1.78 Å) hydrogen bonds, for the two new faces together.", "The slab's two sides differ, so its energy and stress are their means, and any pair of numbers is in the order of the terminations.", "The slab is bare and stoichiometric. A learned potential (PET-OMat) chose its cut.", "The remaining notes are on the crystal's structure and ground state.", "In a chromate or an alkali metal's vanadate, the gap in r²SCAN can be too wide, as four were by 15 to 23% in our tests."], "caution": "Some of these results are doubtful; see the notes after them.", "values": {"mean_surface_energy_J_per_m2": null, "ionisation_energy_eV": null, "electron_affinity_eV": null}, "structure": {"cell": {"a": 6.376, "b": 9.924, "c": 6.855, "beta": 108.15}, "sites": [["Rb", "2a", 0.1795, 0.0012, 0.1766], ["V", "2a", 0.1239, 0.3469, 0.3886], ["H", "2a", 0.0258, 0.114, 0.6453], ["H", "2a", 0.1872, 0.6162, 0.2774], ["H", "2a", 0.2771, 0.5522, 0.6913], ["H", "2a", 0.3201, 0.4205, 0.8134], ["H", "2a", 0.3925, 0.6782, 0.0878], ["H", "2a", 0.4739, 0.203, 0.6876], ["Se", "2a", 0.4188, 0.8511, 0.7336], ["O", "2a", 0.047, 0.297, 0.1531], ["O", "2a", 0.066, 0.5594, 0.294], ["O", "2a", 0.1655, 0.8778, 0.5705], ["O", "2a", 0.1863, 0.2073, 0.5236], ["O", "2a", 0.2191, 0.4607, 0.6898], ["O", "2a", 0.3773, 0.7112, 0.2157], ["O", "2a", 0.4313, 0.401, 0.415], ["O", "2a", 0.4525, 0.6916, 0.7909], ["O", "2a", 0.4686, 0.9469, 0.9338]], "relaxed_in": "r²SCAN", "starting_structure": "a calculated one from the Materials Project", "slab": {"atoms": 108, "thickness_A": 29.8, "surface_cell": {"a": 6.38, "b": 6.85, "gamma": 108.1}}}, "ground_state": {"method": "r²SCAN", "program": "dft", "energy_above_hull_meV_per_atom": 1, "magnetic_order": "none"}, "notes_on_the_results": {"notes": ["As cut, the slab has an electric field inside, from a polar cut or from charge that passes between its sides, and it wasn't relaxed. Another termination of this face needn't have one. Such a field tilts a slab's levels, and makes its energy depend on its thickness. So its figures are unreliable, and none is given as a value."], "on_the_method": {"known_error": "None applies, since it gives no value."}}, "run_times": {"this_property": ["The learned potential PET-OMat, first guess at the structure, which DFT may not use (36 atoms): 12 s on 4 vCPUs (AMD EPYC).", "The learned potential PET-OMat, screening and relaxations of candidate slabs, 6 runs: from 1.8 min (at most 128 atoms, 1 face) to 11 min (at most 128 atoms, 12 faces) on 16 vCPUs (AMD EPYC), summing to 29 min.", "r²SCAN relaxation in a fixed cell, 8 runs (6 k-points, cell with vacuum): from 50 s (72 atoms, 9 steps) to 4.0 min (108 atoms, 16 steps) on 16 vCPUs (Intel Xeon), summing to 15 min.", "r²SCAN single point, 22 runs: from 11 s (36 atoms, 36 k-points) to 5.6 min (108 atoms, 72 k-points, cell with vacuum) on 16 vCPUs, summing to 21 min.", "r²SCAN single point with band energies, 4 runs (108 atoms, bands at 14 k-points, cell with vacuum): from 90 s (12 k-points) to 2.2 min (9 k-points) on 16 vCPUs (Intel Xeon), summing to 6.9 min.", "r²SCAN single point with band energies, 2 runs (36 atoms, bands at 1 k-point): 23 s (12 k-points) and 31 s (24 k-points) on 4 vCPUs (Intel Xeon).", "HSE06 single point with band energies (36 atoms, 12 k-points, bands at 1 k-point): 43 s on 16 vCPUs (Intel Xeon).", "HSE06 single point, 4 runs (72 atoms, 4 k-points, cell with vacuum): 64 s to 1.9 min each on 16 vCPUs (Intel Xeon), summing to 5.9 min.", "Together these used 21 vCPU-hours.", "These runs were for 7 cuts of its faces together."]}}